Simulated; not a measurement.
{"reaction": "[Al(H₂O)₆]³⁺ + NO₃⁻ ⇌ [Al(NO₃)(H₂O)₅]²⁺ + H₂O", "what": "Binding of NO₃⁻, to give Al(III) with 1 × nitrate, at a net charge of +2", "ligand": {"name": "nitrate", "as_a_neutral_molecule": "HNO₃", "SMILES_without_its_movable_protons,_and_with_its_donors_numbered": "[O-:1][N+]([O-:2])=[O:3]"}, "about": "An equilibrium in water at 25 °C and infinite dilution, of the sort that decides what wet etches, cleans and polishes dissolve and keep in solution. A complex here has one central atom, and is given in its lowest form found, with whatever number of bound waters that has. Ions and ligands are crossed to fill series, so many of these species would really precipitate, polymerise or react further, or form too slowly to be seen, and none of that is considered.", "series": ["Binding of NO₃⁻, to give M(III) with 1 × nitrate, at a net charge of +2", "Binding of L, with a charge of −1, to give Al(III) with 1 × L, at a net charge of +2", "Binding of NO₃⁻, to give Al(III) with n × nitrate, at a net charge of +3 − n"], "method": {"solvent": "There are two models of the water, both inside a continuum. The fuller one gives each solute 12 explicit outer waters, beyond any that are bound to its centre. The other has no outer waters. The continuum has no hydrogen bonds, and hydrates small or highly charged ions too weakly, so without outer waters a reaction that neutralises charge is often too favourable by many powers of ten.", "structures": "The learned potential OrbMol-v2, with a cheap continuum and corrections from DFT, searched the number of bound waters, the donors, the protons' places, the shape and the conformation. The lowest forms were then relaxed in B3LYP-D4 by PySCF, in C-PCM water with SMD's radii, with def2-SVP on H to F, def2-TZVP on heavier atoms (less the main groups' f functions), and diffuse functions on N, chalcogens and halogens. They were ranked by their free energy in ωB97M-V, the main method, less 8 kJ/mol for each bound water, which is our estimate of its gain from outer waters. The lowest was given outer waters, as were any close second and any likely form with one or two more bound waters, which may last only among outer ones. The lowest of those was then taken, by that method and the potential's vibrations, or by DFT's own where those were in doubt. It's used in every method. The model with no outer waters uses the form from which that cluster was begun, which needn't be its own lowest. Except under its clusters, a species is described below as it is with no outer waters.", "outer_waters": "The learned potential searched about 250 arrangements of the outer waters on that form, and B3LYP-D4 relaxed the whole of the likeliest cluster in which the solute keeps its protons and ligands. Its vibrations are from one-sided differences of DFT's forces, less the potential's estimate of their anharmonic error. A solute X has the chemical potential of X(H₂O)₁₂, less that of (H₂O)₁₂ at a twelfth of the liquid's concentration. One minimum so stands for the liquid's many arrangements. Bound waters may come off as it relaxes, which leaves more than 12 outer ones, and those further ones are subtracted at water's own chemical potential. The solute's conformation isn't searched again among the waters, so it may keep an inner hydrogen bond that they would really open. A free ligand, or an ion with only water's ligands, usually has the mean of two or three independent searches. Any CCSD(T) value with outer waters is ωB97M-V's, plus what CCSD(T) changes in the reaction without them, in which each proton is for this counted as H₃O⁺ less H₂O. There is none if a species has another form among the waters.", "free_energies": "All methods share the terms for nuclear motion: a rigid rotor with B3LYP-D4's unscaled harmonic vibrations, from differences of its forces, with Grimme's free-rotor entropy for modes under about 100 cm⁻¹. Small imaginary wavenumbers, which waters' nearly free turns often give, count as real. The terms include the spin's multiplicity and the symmetry number, which for a complex and its clusters is that of its donors on the nearest ideal polyhedron, halved if it's chiral and its ligand isn't. A linear complex has the whole molecule's, if that is larger. Other forms, conformers and orbital degeneracy aren't counted. Solutes are at 1 mol/L, and water is the pure liquid.", "energies": "Final energies are single points by PySCF, in the def2-TZVPD basis with density fitting, in SMD's continuum of water at 25 °C, with SMD18's radii for Br and I and at least 2 Å for each metal. Elements past Kr have def2's scalar-relativistic core potentials, and there is no other relativity, no spin–orbit coupling and no counterpoise correction. The second continuum is C-PCM, with 1.2 times the van der Waals radii (1.32 Å for H, and at least 2.4 Å for metals) and no surface tensions. The values in a vacuum are on the same structures. There most ions with two or more negative charges don't bind their last electrons, which only the basis holds in. CCSD(T) is a composite estimate of its basis limit in a vacuum, with ωB97M-V's solvation energy added: Hartree–Fock in quadruple zeta, MP2's correlation extrapolated from triple and quadruple zeta (both by PySCF), and Psi4's DLPNO-CCSD(T) less its local MP2 in triple zeta, with its normal cut-offs, but for a tight one on pairs and looser ones on triples. The bases are jun-cc-pV(n+d)Z for H, B to F and Al to Cl, cc-pwCVnZ for the d block, and aug-cc-pwCVnZ less its highest diffuse shell for the heavier p block, with core potentials from Cu on. The d block's outer cores and the heavier p block's d shells are correlated, and other cores are frozen. On 14 small reactions of ours, the local approximation was 0.014 eV (0.6% of their mean size) from canonical CCSD(T) on average, and at most 0.04 eV (3%), and bound every complex a little too weakly.", "water": "With outer waters, a water molecule's chemical potential is the step from (H₂O)₁₂ to (H₂O)₁₃, by the means of about 16 searches of each. Without them, it's that of one molecule in the continuum, at 55.34 mol/L.", "properties": "Charges, spins and Wiberg's bond orders are of ωB97M-V's orbitals in SMD, in intrinsic atomic orbitals that are built on the free atoms' Hartree–Fock orbitals. The frontier levels are that calculation's too, where the lowest empty one is often a diffuse state, and the dipole is about the centre of mass.", "tests": "Of 464 species that were searched again with twice the starts, 13 came out over 14 kJ/mol lower with outer waters, which is 2.5 powers of ten in a constant, and 13 as much higher. The largest fall was 25 kJ/mol. Of 925 searches of outer waters on ions that had several, 1 ended over 25 kJ/mol above their middle one, or the lower of two. Such a stray is left out, but wouldn't be noticed in a complex with a ligand, which nearly always has only one. In 189 reactions with no outer waters, ωB97M-V/def2-QZVPPD was 2.9 kJ/mol from the main method on average (4.2% of their free energies' mean size). In 189 reactions with no outer waters, ωB97M-V by Psi4 was 0.9 kJ/mol from the main method on average (1.3% of their free energies' mean size).", "runs": "The runs below include those on rival forms, whose warnings needn't apply to the forms that are used."}, "results": [{"model": "with 12 outer waters", "equation": "[Al(H₂O)₆]³⁺ + NO₃⁻ ⇌ [Al(NO₃)(H₂O)₅]²⁺ + H₂O", "known_error": "Against 553 binding constants that were measured, or follow from measured constants, ωB97M-V's values with 12 outer waters were 2.5 powers of ten off on average (50% of their mean size), with a mean error of +1.8. The other methods' average misses were: PBE0-D3(BJ) 3.3, r²SCAN-D4 2.9, CCSD(T) 2.5 (on 131). Between like-charged cases that differ only in the ion or the ligand, the 2741 changes were off by 67% of their measured mean size, and 92% of the 1754 of a power of ten or more had the right sign. Within one oxidation state, the 2708 changes were off by 67% of their measured mean size, and 92% of the 1736 of a power of ten or more had the right sign. The check of ωB97M-V, whose marks were 2 powers of ten, 50% and 85%, was missed. For the 270 with a ligand that we class, like this one, as binding by one donor, the mean error was +0.3, with a standard deviation of 1.9. For the 51 with this case's charges, the mean error was +0.3, with a standard deviation of 2.1. For the 10 with this ion, the mean error was +3.8, with a standard deviation of 4.7. For the 27 with this ligand, the mean error was +0.6, with a standard deviation of 1.5.", "scatter": "Independent searches of one solute's outer waters scatter by about 6 kJ/mol, which here is a standard deviation of about 1.3 in the value.", "log₁₀ K of binding": {"ωB97M-V": -1.0, "PBE0-D3(BJ)": 0.1, "r²SCAN-D4": -0.1, "CCSD(T)": 0.1}, "agreement": "The 4 methods differ in sign, and span 1.1, or 110% of ωB97M-V's value. They share the structures and the model of the water, whose errors aren't in that spread."}, {"model": "with no outer waters", "equation": "[Al(H₂O)₆]³⁺ + NO₃⁻ ⇌ [Al(NO₃)(H₂O)₅]²⁺ + H₂O", "known_error": "Against 553 binding constants that were measured, or follow from measured constants, ωB97M-V's values with no outer waters were 9.3 powers of ten off on average (185% of their mean size), with a mean error of +9.3. The other methods' average misses were: PBE0-D3(BJ) 10.0, r²SCAN-D4 10.1, LC-ωPBE-D3(BJ) 10.4, CCSD(T) 9.1 (on 188). Between like-charged cases that differ only in the ion or the ligand, the 2741 changes were off by 121% of their measured mean size, and 93% of the 1754 of a power of ten or more had the right sign. Within one oxidation state, the 2708 changes were off by 120% of their measured mean size, and 93% of the 1736 of a power of ten or more had the right sign. The check of ωB97M-V, whose marks were 2 powers of ten, 50% and 85%, was missed. For the 270 with a ligand that we class, like this one, as binding by one donor, the mean error was +6.9, with a standard deviation of 5.1. For the 51 with this case's charges, the mean error was +10.5, with a standard deviation of 5.4. For the 10 with this ion, the mean error was +20.4, with a standard deviation of 11.9. For the 27 with this ligand, the mean error was +2.0, with a standard deviation of 1.7.", "log₁₀ K of binding": {"ωB97M-V": 2.5, "PBE0-D3(BJ)": 2.4, "r²SCAN-D4": 2.9, "LC-ωPBE-D3(BJ)": 2.0, "CCSD(T)": 3.6}, "agreement": "The 5 methods agree in sign, and span 1.6, or 64% of ωB97M-V's value. They share the structures and the model of the water, whose errors aren't in that spread.", "in_another_continuum": {"ωB97M-V in C-PCM": 6.8}}], "free_energy's_parts_kJ_per_mol": {"ωB97M-V energy in a vacuum": -1158.4, "ωB97M-V SMD solvation": 1134.0, "B3LYP-D4 nuclear motion, with spin and symmetry": 10.3, "total with no outer waters": -14.1, "ωB97M-V change to the model with outer waters": 19.6, "total with 12 outer waters": 5.5}, "species": [{"species": "[Al(H₂O)₆]³⁺", "spin": "singlet", "coordination_number": 6, "shape": "octahedral", "bonds_to_the_centre": [{"donor": "H₂O", "B3LYP-D4_lengths_Å": [1.901, 1.901, 1.902, 1.902, 1.902, 1.903], "ωB97M-V_bond_orders": [0.38, 0.38, 0.38, 0.38, 0.37, 0.38]}], "ωB97M-V_charges_e": {"Al": 1.6, "H₂O, on average": 0.23}, "most_positive_proton": {"on": "O", "ωB97M-V_charge_e": 0.462, "B3LYP-D4_bond_length_Å": 0.973}, "ωB97M-V_levels_eV": {"highest filled": -13.354, "lowest empty": 0.156}, "ωB97M-V_dipole_D": 2.11, "ωB97M-V_SMD_solvation_energy_kJ_per_mol": -1971.8, "CCSD_T1_diagnostic": 0.008, "B3LYP-D4_zero_point_energy_kJ_per_mol": 400.5, "B3LYP-D4_symmetric_stretch_of_the_bonds_to_the_centre_cm⁻¹": 475, "symmetry_number": 24, "searched": {"relaxations by the learned potential": 264, "constitutions ranked by DFT": 7, "forms that DFT began to relax": 2}, "its_clusters_with_outer_waters": [{"hydrogen_bonds_given_to_the_outer_waters": 12, "hydrogen_bonds_taken_from_them": 1, "ωB97M-V_charge_on_them_e": 1.05, "B3LYP-D4_bonds_to_the_centre_Å": {"H₂O": [1.897, 1.899, 1.904, 1.906, 1.91, 1.936]}, "ωB97M-V_chemical_potential_less_that_with_no_outer_waters_kJ_per_mol": -100.9}, {"hydrogen_bonds_given_to_the_outer_waters": 12, "hydrogen_bonds_taken_from_them": 1, "ωB97M-V_charge_on_them_e": 1.06, "B3LYP-D4_bonds_to_the_centre_Å": {"H₂O": [1.897, 1.903, 1.908, 1.912, 1.913, 1.917]}, "ωB97M-V_chemical_potential_less_that_with_no_outer_waters_kJ_per_mol": -102.1}, {"hydrogen_bonds_given_to_the_outer_waters": 12, "hydrogen_bonds_taken_from_them": 1, "ωB97M-V_charge_on_them_e": 1.04, "B3LYP-D4_bonds_to_the_centre_Å": {"H₂O": [1.903, 1.906, 1.907, 1.907, 1.916, 1.925]}, "ωB97M-V_chemical_potential_less_that_with_no_outer_waters_kJ_per_mol": -100.4}]}, {"species": "NO₃⁻", "spin": "singlet", "ωB97M-V_most_negative_donor's_charge_e": -0.6, "ωB97M-V_levels_eV": {"highest filled": -9.76, "lowest empty": 1.329}, "ωB97M-V_dipole_D": 0.0, "ωB97M-V_SMD_solvation_energy_kJ_per_mol": -255.6, "CCSD_T1_diagnostic": 0.0188, "B3LYP-D4_zero_point_energy_kJ_per_mol": 36.6, "symmetry_number": 6, "searched": {"relaxations by the learned potential": 132, "constitutions ranked by DFT": 1, "forms that DFT began to relax": 1}, "its_clusters_with_outer_waters": [{"hydrogen_bonds_given_to_the_outer_waters": 0, "hydrogen_bonds_taken_from_them": 5, "ωB97M-V_charge_on_them_e": -0.22, "ωB97M-V_chemical_potential_less_that_with_no_outer_waters_kJ_per_mol": 8.0}, {"hydrogen_bonds_given_to_the_outer_waters": 0, "hydrogen_bonds_taken_from_them": 5, "ωB97M-V_charge_on_them_e": -0.22, "ωB97M-V_chemical_potential_less_that_with_no_outer_waters_kJ_per_mol": 6.3}, {"hydrogen_bonds_given_to_the_outer_waters": 0, "hydrogen_bonds_taken_from_them": 6, "ωB97M-V_charge_on_them_e": -0.24, "ωB97M-V_chemical_potential_less_that_with_no_outer_waters_kJ_per_mol": 8.5}]}, {"species": "[Al(NO₃)(H₂O)₅]²⁺", "spin": "singlet", "coordination_number": 6, "shape": "octahedral", "opposite_each_other": ["H₂O and H₂O", "H₂O and H₂O", "H₂O and O of NO₃"], "bonds_to_the_centre": [{"donor": "O of NO₃", "B3LYP-D4_lengths_Å": [1.908], "ωB97M-V_bond_orders": [0.41]}, {"donor": "H₂O", "B3LYP-D4_lengths_Å": [1.892, 1.901, 1.907, 1.911, 1.911], "ωB97M-V_bond_orders": [0.38, 0.37, 0.37, 0.37, 0.37]}], "ωB97M-V_charges_e": {"Al": 1.55, "NO₃": -0.66, "H₂O, on average": 0.22}, "most_positive_proton": {"on": "O", "ωB97M-V_charge_e": 0.462, "B3LYP-D4_bond_length_Å": 0.973}, "ωB97M-V_levels_eV": {"highest filled": -11.185, "lowest empty": 0.276}, "ωB97M-V_dipole_D": 23.34, "ωB97M-V_SMD_solvation_energy_kJ_per_mol": -1062.6, "CCSD_T1_diagnostic": 0.013, "B3LYP-D4_zero_point_energy_kJ_per_mol": 377.9, "symmetry_number": 4, "searched": {"relaxations by the learned potential": 528, "constitutions ranked by DFT": 21, "forms that DFT began to relax": 7}, "B3LYP-D4_harmonic_wavenumbers_cm⁻¹": "48 60 124 143 156 162 170 181 209 217 221 244 249 256 270 278 287 305 312 323 331 337 375 445 503 534 557 611 705 716 731 732 742 778 821 826 1090 1334 1510 1586 1590 1593 1598 1601 3456 3723 3724 3728 3732 3762 3795 3796 3797 3804", "B3LYP-D4_atoms_Å": "Al 0.000 0.000 0.000; O -0.094 1.104 -1.554; N 0.749 1.276 -2.523; O 0.322 1.740 -3.567; O 1.940 0.987 -2.349; O -1.849 -0.333 -0.294; O -0.064 -1.098 1.558; O 0.412 -1.534 -1.062; O -0.427 1.524 1.071; O 1.842 0.367 0.235; H -2.435 -0.612 0.430; H -2.371 0.198 -0.920; H 0.042 -0.724 2.450; H 0.312 -1.995 1.563; H -0.264 -2.194 -1.289; H 1.271 -1.987 -1.005; H 0.242 1.933 1.647; H -1.292 1.615 1.506; H 2.413 -0.243 0.732; H 2.281 0.590 -0.621", "its_clusters_with_outer_waters": [{"hydrogen_bonds_given_to_the_outer_waters": 9, "hydrogen_bonds_taken_from_them": 1, "ωB97M-V_charge_on_them_e": 0.83, "B3LYP-D4_bonds_to_the_centre_Å": {"O of NO₃": [1.971], "H₂O": [1.866, 1.889, 1.898, 1.902, 1.925]}, "ωB97M-V_chemical_potential_less_that_with_no_outer_waters_kJ_per_mol": -83.0}], "the_first_cluster's_B3LYP-D4_atoms_Å": "Al 0.000 0.000 0.000; O -0.068 0.867 -1.769; N -0.712 0.589 -2.844; O -1.620 -0.258 -2.815; O -0.406 1.189 -3.868; O -1.846 -0.429 -0.153; O 0.048 -0.778 1.721; O 0.502 -1.665 -0.825; O -0.455 1.686 0.743; O 1.797 0.500 0.006; H -2.214 -1.202 0.360; H -2.102 -0.537 -1.096; H 0.589 -0.346 2.440; H 0.121 -1.772 1.836; H -0.195 -2.385 -0.934; H 1.294 -2.107 -0.402; H 0.227 2.156 1.300; H -1.342 1.787 1.192; H 2.484 0.133 0.625; H 2.201 1.203 -0.584; O 2.965 2.274 -1.529; H 3.346 1.666 -2.223; H 2.353 2.863 -1.996; O 2.533 -2.826 0.457; H 3.210 -3.348 0.002; H 3.003 -2.109 0.944; O 3.686 3.339 0.934; H 4.448 2.867 1.304; H 3.562 2.961 0.034; O 0.344 -3.391 2.017; H 1.171 -3.428 1.486; H -0.320 -3.843 1.473; O -2.760 -2.581 1.116; H -2.380 -2.725 1.998; H -3.720 -2.674 1.226; O 1.401 2.844 2.282; H 2.251 3.050 1.805; H 1.145 3.656 2.745; O 1.627 0.433 3.488; H 1.481 0.409 4.445; H 1.561 1.381 3.206; O -2.835 1.961 1.904; H -2.780 2.062 2.868; H -3.338 1.142 1.770; O 1.795 -1.332 -3.343; H 1.345 -1.463 -2.482; H 2.038 -2.222 -3.639; O 3.836 0.487 -3.321; H 4.648 0.039 -3.039; H 3.135 -0.213 -3.310; O 3.453 -0.599 1.766; H 2.961 -0.286 2.563; H 4.369 -0.297 1.865; O -1.323 -3.537 -1.068; H -0.963 -4.431 -0.961; H -1.896 -3.388 -0.284"}], "run_times": ["a search by a learned potential (OrbMol-v2, with a cheap continuum), with single points by B3LYP-D4 in C-PCM water in PySCF, 4 runs (3 to 22 atoms): 18 to 342 s each on 8 vCPUs (AMD EPYC).", "relaxation of the likeliest forms by B3LYP-D4 in C-PCM water, in PySCF, 2 runs (19 to 20 atoms): 181 to 577 s each on 8 vCPUs (AMD EPYC).", "a search by a learned potential (OrbMol-v2, with a cheap continuum), with single points and forces by B3LYP-D4 in C-PCM water in PySCF, 3 runs (20 to 23 atoms): 209 to 469 s each on 8 vCPUs (AMD EPYC).", "relaxation of the likeliest forms by B3LYP-D4 in C-PCM water, in PySCF, 2 runs (3 to 4 atoms): 17 to 21 s each on 4 vCPUs (AMD EPYC).", "vibrations by B3LYP-D4 in C-PCM water, in PySCF, 2 runs (3 to 4 atoms): 5 to 14 s each on 4 vCPUs (AMD EPYC, Intel Xeon).", "def2-TZVPD single points in PySCF, in four functionals in SMD water, and in ωB97M-V also in C-PCM and a vacuum, 8 runs (3 to 20 atoms): 11 to 454 s each on 4 vCPUs (AMD EPYC).", "vibrations by B3LYP-D4 in C-PCM water, in PySCF, 2 runs (19 to 20 atoms): 289 to 371 s each on 16 vCPUs (AMD EPYC, Intel Xeon).", "a search of outer waters by a learned potential (OrbMol-v2, with a cheap continuum), 7 runs (40 to 56 atoms): 620 to 1,161 s each on 32 vCPUs (AMD EPYC).", "relaxation with outer waters by B3LYP-D4 in C-PCM water, in PySCF, 7 runs (40 to 56 atoms): 320 to 1,426 s each on 16 vCPUs (AMD EPYC, Intel Xeon).", "vibrations with outer waters by B3LYP-D4 in C-PCM water, in PySCF, 11 runs (40 to 56 atoms): 1,091 to 2,364 s each on 32 vCPUs (AMD EPYC, Intel Xeon).", "def2-TZVPD single points in PySCF, in three functionals in SMD water, 3 runs (55 atoms): 827 to 2,255 s each on 16 vCPUs (AMD EPYC).", "def2-TZVPD single points in PySCF, in three functionals in SMD water, 3 runs (40 atoms): 1,095 to 1,129 s each on 8 vCPUs (Intel Xeon).", "def2-TZVPD single points in PySCF, in three functionals in SMD water (56 atoms): 803 s on 32 vCPUs (AMD EPYC)."]}